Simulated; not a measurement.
{"formula": "Pd2Pt3Cu2", "space_group": "C2/m", "property": "orbital make-up of the electronic states", "method": {"name": "r²SCAN, with Löwdin's projections of the states", "program": "our DFT code", "known_error": "In our tests on 61 crystals, our DFT code and VASP agreed within 0.05 eV on a centre and 1 point on a share nine times in ten, but another choice of orbitals often changes a share by 10 to 60% of itself, and typically moves a centre by 0.1 eV, or by 0.3 for an early metal's d and 0.7 for a metal's p."}, "notes": ["Our DFT code projects the states on free atoms' orbitals, made orthogonal by Löwdin's method, and our own script averages over energy, so counts and shares are approximate.", "A shell's centre is the mean energy of the middle 80% of its filled states, over all its element's atoms, and its marks are the means around their 10% and 90% points. Its count includes its share of the bonds, so a formally empty shell has one too.", "Energies are from the Fermi level, and states are counted down to −12 eV. A shell may have gaps between its marks, so its centre is a mean and needn't be a level. Weight in a distant band can pull a mark far out, and the centre too.", "Densities of states are of both spins, and are converged to about 5%, except beside narrow peaks and in dips. Those at the Fermi level are averaged over about 0.1 eV, so beside a steep edge they take in its tail.", "The rest of the states lies in shells that aren't named, such as most elements' outer s, or in no orbital, as between the atoms. Most metals' empty p shells aren't projected on, so their neighbours' counts and shares take in part of that weight.", "These states are calculated without spin–orbit coupling, which would split Pt 5d."], "structure": {"cell": {"a": 12.646, "b": 2.7, "c": 6.649, "beta": 118.34}, "sites": [["Pd", "4i", 0.363, 0, 0.1743], ["Pt", "2a", 0, 0, 0], ["Pt", "4i", 0.2972, 0, 0.711], ["Cu", "4i", 0.0711, 0, 0.4326]], "relaxed_in": "r²SCAN", "starting_structure": "a calculated one from the Alexandria database"}, "values": {"filled_shells": {"Pd 4d": {"electrons_per_atom": 9.4, "centre_eV": -2.45, "lower_mark_eV": -4.7, "upper_mark_eV": -0.5}, "Pt 5d": {"electrons_per_atom": 9.0, "centre_eV": -3.3, "lower_mark_eV": -5.8, "upper_mark_eV": -0.6}, "Cu 3d": {"electrons_per_atom": 9.8, "centre_eV": -2.24, "lower_mark_eV": -4.0, "upper_mark_eV": -0.8}}, "states_at_the_fermi_level_per_eV_per_atom": 0.96, "mean_states_per_eV_per_atom_in_ranges_from_the_fermi_level": {"−1.5 to 0 eV": 1.73, "−0.3 to 0 eV": 1.31, "0 to 0.3 eV": 0.81, "0 to 1.5 eV": 0.4}, "shares_at_the_fermi_level_percent": {"Pt 5d": 55, "Pd 4d": 29, "Cu 3d": 8, "the rest": 8}, "states_at_the_fermi_level_per_eV_per_atom_of_its_element": {"Pd 4d": 0.99, "Pt 5d": 1.22, "Cu 3d": 0.27}}, "ground_state": {"method": "r²SCAN", "program": "our DFT code", "energy_above_hull_meV_per_atom": 61, "magnetic_order": "none"}, "notes_on_the_results": {"notes": ["Within 1.5 eV of the Fermi level the density of states, per eV and atom and averaged over about 0.1 eV, is highest (2.02) at −0.50 eV. Within 1.5 eV of the Fermi level it is lowest (0.27) at +0.80 eV.", "The remaining notes are on the crystal's structure and ground state.", "The crystal's relaxation began in space group P-1 with 7 atoms in the primitive cell, and ended within 0.03 Å of the higher symmetry of space group C2/m.", "Another structure of this formula, one from Alexandria in space group C2/m too but with its atoms arranged differently, lies 41 meV per atom below the crystal."]}, "run_times": {"this_property": ["Our DFT code, r²SCAN single point with density of states (7 atoms, 546 k-points, 3,300-point k-mesh for the density of states): 2.0 min on 16 vCPUs (Intel Xeon)."]}}